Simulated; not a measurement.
{"formula": "Cu2Nb8O21", "space_group": "C2/m", "property": "shifts of the vibrations at Γ with pressure", "method": {"name": "harmonic modes at Γ, from force constants by perturbation theory in r²SCAN, in cells with 2% less and more volume, with the shape and atoms relaxed", "program": "The DFT code, with our own scripts for the modes and their slopes", "known_error": "In our tests on 14 insulators without moments, half of 62 measured slopes, all under 10 cm⁻¹ per GPa, were met within 0.4, and nine in ten within 1.1."}, "notes": ["A Grüneisen parameter is −d ln ν/d ln V, and a slope is that times the frequency over the bulk modulus, both at zero pressure and 0 K.", "In our tests, two codes' Grüneisen parameters differed by up to 0.15 for lines above 170 cm⁻¹, and mostly by up to 0.4 for those from 90 to 150, and none under 90 was compared. For a line near 90 cm⁻¹ that pressure softens fast, they were −5.9 and −4.4.", "Polar modes are taken at their transverse frequencies.", "The cell's angles change too, so the axes' changes needn't add up to the volume's.", "The remaining notes are on the crystal's structure and ground state.", "r²SCAN binds monovalent Cu in oxides too weakly against divalent Cu and the metal, by about 0.1 eV for each Cu atom in our test against measurement. So it makes Cu₂O unstable against CuO and Cu, though the real one is stable.", "r²SCAN puts Cu's and Ag's filled d levels too high, so such a compound's gap is typically 0.8 to 1.5 eV too narrow, and can close."], "values": {"highest_mode_slope_cm-1_per_GPa": 4.0, "highest_mode_gruneisen_parameter": 1.0, "least_gruneisen_parameter_of_modes_from_50_cm-1": -3.7, "modes": [{"frequency_cm-1": 55, "symmetry": "Bg", "allowed_in": "Raman", "gruneisen_parameter": 0.8, "slope_cm-1_per_GPa": 0.2, "kinetic_energy_and_motion": "Cu 95%"}, {"frequency_cm-1": 60, "symmetry": "Bu", "allowed_in": "infrared", "gruneisen_parameter": 2.2, "slope_cm-1_per_GPa": 0.6, "kinetic_energy_and_motion": "Cu 82%"}, {"frequency_cm-1": 81, "symmetry": "Ag", "allowed_in": "Raman", "gruneisen_parameter": -0.9, "slope_cm-1_per_GPa": -0.3, "kinetic_energy_and_motion": "Nb 80%, O 19%"}, {"frequency_cm-1": 84, "symmetry": "Bg", "allowed_in": "Raman", "gruneisen_parameter": 0.7, "slope_cm-1_per_GPa": 0.2, "kinetic_energy_and_motion": "Nb 64%, O 20%, Cu 15%"}, {"frequency_cm-1": 85, "symmetry": "Bu", "allowed_in": "infrared", "gruneisen_parameter": 3.4, "slope_cm-1_per_GPa": 1.3, "kinetic_energy_and_motion": "Nb 47%, Cu 44%"}, {"frequency_cm-1": 86, "symmetry": "Bg", "allowed_in": "Raman", "gruneisen_parameter": 2.6, "slope_cm-1_per_GPa": 1.0, "kinetic_energy_and_motion": "Cu 87%"}, {"frequency_cm-1": 105, "symmetry": "Au", "allowed_in": "infrared", "gruneisen_parameter": 1.2, "slope_cm-1_per_GPa": 0.6, "kinetic_energy_and_motion": "Cu 71%, Nb 15%"}, {"frequency_cm-1": 118, "symmetry": "Bu", "allowed_in": "infrared", "gruneisen_parameter": 0.5, "slope_cm-1_per_GPa": 0.3, "kinetic_energy_and_motion": "Nb 45%, Cu 39%, O 15%"}, {"frequency_cm-1": 141, "symmetry": "Bg", "allowed_in": "Raman", "gruneisen_parameter": -3.7, "slope_cm-1_per_GPa": -2.3, "kinetic_energy_and_motion": "O 90%"}, {"frequency_cm-1": 143, "symmetry": "Ag", "allowed_in": "Raman", "gruneisen_parameter": 1.0, "slope_cm-1_per_GPa": 0.6, "kinetic_energy_and_motion": "Nb 64%, Cu 27%"}, {"frequency_cm-1": 144, "symmetry": "Au", "allowed_in": "infrared", "gruneisen_parameter": -3.2, "slope_cm-1_per_GPa": -2.1, "kinetic_energy_and_motion": "O 90%"}, {"frequency_cm-1": 149, "symmetry": "Au", "allowed_in": "infrared", "gruneisen_parameter": 0.7, "slope_cm-1_per_GPa": 0.4, "kinetic_energy_and_motion": "Nb 77%, O 22%"}, {"frequency_cm-1": 168, "symmetry": "Ag", "allowed_in": "Raman", "gruneisen_parameter": -2.2, "slope_cm-1_per_GPa": -1.7, "kinetic_energy_and_motion": "O 81%, Nb 18%"}, {"frequency_cm-1": 169, "symmetry": "Bu", "allowed_in": "infrared", "gruneisen_parameter": -0.8, "slope_cm-1_per_GPa": -0.6, "kinetic_energy_and_motion": "O 53%, Nb 39%"}, {"frequency_cm-1": 178, "symmetry": "Ag", "allowed_in": "Raman", "gruneisen_parameter": 0.76, "slope_cm-1_per_GPa": 0.6, "kinetic_energy_and_motion": "Nb 60%, Cu 25%"}, {"frequency_cm-1": 186, "symmetry": "Bg", "allowed_in": "Raman", "gruneisen_parameter": -1.22, "slope_cm-1_per_GPa": -1.0, "kinetic_energy_and_motion": "O 88%"}, {"frequency_cm-1": 194, "symmetry": "Bu", "allowed_in": "infrared", "gruneisen_parameter": -0.38, "slope_cm-1_per_GPa": -0.3, "kinetic_energy_and_motion": "O 60%, Nb 37%"}, {"frequency_cm-1": 199, "symmetry": "Ag", "allowed_in": "Raman", "gruneisen_parameter": 1.75, "slope_cm-1_per_GPa": 1.6, "kinetic_energy_and_motion": "Nb 51%, Cu 33%, O 15%"}, {"frequency_cm-1": 207, "symmetry": "Au", "allowed_in": "infrared", "gruneisen_parameter": -0.38, "slope_cm-1_per_GPa": -0.3, "kinetic_energy_and_motion": "O 91%"}, {"frequency_cm-1": 214, "symmetry": "Bu", "allowed_in": "infrared", "gruneisen_parameter": 2.37, "slope_cm-1_per_GPa": 2.2, "kinetic_energy_and_motion": "Nb 83%, O 16%"}, {"frequency_cm-1": 216, "symmetry": "Bg", "allowed_in": "Raman", "gruneisen_parameter": 1.23, "slope_cm-1_per_GPa": 1.2, "kinetic_energy_and_motion": "Nb 71%, O 29%"}, {"frequency_cm-1": 222, "symmetry": "Bu", "allowed_in": "infrared", "gruneisen_parameter": -0.32, "slope_cm-1_per_GPa": -0.3, "kinetic_energy_and_motion": "O 81%, Nb 19%"}, {"frequency_cm-1": 226, "symmetry": "Ag", "allowed_in": "Raman", "gruneisen_parameter": 2.23, "slope_cm-1_per_GPa": 2.2, "kinetic_energy_and_motion": "Nb 70%, O 20%"}, {"frequency_cm-1": 231, "symmetry": "Ag", "allowed_in": "Raman", "gruneisen_parameter": 1.67, "slope_cm-1_per_GPa": 1.7, "kinetic_energy_and_motion": "Nb 72%, O 28%"}, {"frequency_cm-1": 234, "symmetry": "Au", "allowed_in": "infrared", "gruneisen_parameter": 0.76, "slope_cm-1_per_GPa": 0.8, "kinetic_energy_and_motion": "Nb 57%, O 43%"}, {"frequency_cm-1": 237, "symmetry": "Bg", "allowed_in": "Raman", "gruneisen_parameter": 2.07, "slope_cm-1_per_GPa": 2.2, "kinetic_energy_and_motion": "O 89%"}, {"frequency_cm-1": 254, "symmetry": "Au", "allowed_in": "infrared", "gruneisen_parameter": 1.36, "slope_cm-1_per_GPa": 1.5, "kinetic_energy_and_motion": "O 63%, Nb 35%"}, {"frequency_cm-1": 259, "symmetry": "Ag", "allowed_in": "Raman", "gruneisen_parameter": 0.84, "slope_cm-1_per_GPa": 1.0, "kinetic_energy_and_motion": "O 64%, Nb 36%"}, {"frequency_cm-1": 262, "symmetry": "Au", "allowed_in": "infrared", "gruneisen_parameter": 1.14, "slope_cm-1_per_GPa": 1.3, "kinetic_energy_and_motion": "O 92%"}, {"frequency_cm-1": 266, "symmetry": "Bu", "allowed_in": "infrared", "gruneisen_parameter": 2.26, "slope_cm-1_per_GPa": 2.7, "kinetic_energy_and_motion": "Nb 89%"}, {"frequency_cm-1": 278, "symmetry": "Bg", "allowed_in": "Raman", "gruneisen_parameter": 2.04, "slope_cm-1_per_GPa": 2.5, "kinetic_energy_and_motion": "Nb 69%, O 31%"}, {"frequency_cm-1": 282, "symmetry": "Bg", "allowed_in": "Raman", "gruneisen_parameter": 1.49, "slope_cm-1_per_GPa": 1.9, "kinetic_energy_and_motion": "O 70%, Nb 29%"}, {"frequency_cm-1": 288, "symmetry": "Bu", "allowed_in": "infrared", "gruneisen_parameter": 1.89, "slope_cm-1_per_GPa": 2.4, "kinetic_energy_and_motion": "Nb 69%, O 31%"}, {"frequency_cm-1": 296, "symmetry": "Au", "allowed_in": "infrared", "gruneisen_parameter": 1.77, "slope_cm-1_per_GPa": 2.3, "kinetic_energy_and_motion": "Nb 63%, O 36%"}, {"frequency_cm-1": 297, "symmetry": "Bu", "allowed_in": "infrared", "gruneisen_parameter": 0.19, "slope_cm-1_per_GPa": 0.3, "kinetic_energy_and_motion": "O 84%, Nb 16%"}, {"frequency_cm-1": 300, "symmetry": "Bg", "allowed_in": "Raman", "gruneisen_parameter": 1.77, "slope_cm-1_per_GPa": 2.4, "kinetic_energy_and_motion": "Nb 70%, O 30%"}, {"frequency_cm-1": 301, "symmetry": "Ag", "allowed_in": "Raman", "gruneisen_parameter": 1.4, "slope_cm-1_per_GPa": 1.9, "kinetic_energy_and_motion": "Nb 87%"}, {"frequency_cm-1": 313, "symmetry": "Ag", "allowed_in": "Raman", "gruneisen_parameter": 1.62, "slope_cm-1_per_GPa": 2.2, "kinetic_energy_and_motion": "Nb 73%, O 27%"}, {"frequency_cm-1": 313, "symmetry": "Au", "allowed_in": "infrared", "gruneisen_parameter": 2.4, "slope_cm-1_per_GPa": 3.3, "kinetic_energy_and_motion": "O 77%"}, {"frequency_cm-1": 328, "symmetry": "Bu", "allowed_in": "infrared", "gruneisen_parameter": 1.27, "slope_cm-1_per_GPa": 1.9, "kinetic_energy_and_motion": "Nb 65%, O 35%"}, {"frequency_cm-1": 332, "symmetry": "Bg", "allowed_in": "Raman", "gruneisen_parameter": 1.84, "slope_cm-1_per_GPa": 2.7, "kinetic_energy_and_motion": "O 87%"}, {"frequency_cm-1": 336, "symmetry": "Au", "allowed_in": "infrared", "gruneisen_parameter": 2.3, "slope_cm-1_per_GPa": 3.4, "kinetic_energy_and_motion": "O 85%"}, {"frequency_cm-1": 336, "symmetry": "Bu", "allowed_in": "infrared", "gruneisen_parameter": 0.73, "slope_cm-1_per_GPa": 1.1, "kinetic_energy_and_motion": "O 57%, Nb 43%"}, {"frequency_cm-1": 340, "symmetry": "Ag", "allowed_in": "Raman", "gruneisen_parameter": 0.83, "slope_cm-1_per_GPa": 1.2, "kinetic_energy_and_motion": "Nb 66%, O 33%"}, {"frequency_cm-1": 343, "symmetry": "Bg", "allowed_in": "Raman", "gruneisen_parameter": 1.25, "slope_cm-1_per_GPa": 1.9, "kinetic_energy_and_motion": "O 89%"}, {"frequency_cm-1": 345, "symmetry": "Au", "allowed_in": "infrared", "gruneisen_parameter": 0.98, "slope_cm-1_per_GPa": 1.5, "kinetic_energy_and_motion": "O 89%"}, {"frequency_cm-1": 350, "symmetry": "Bu", "allowed_in": "infrared", "gruneisen_parameter": 2.42, "slope_cm-1_per_GPa": 3.8, "kinetic_energy_and_motion": "O 89%"}, {"frequency_cm-1": 361, "symmetry": "Ag", "allowed_in": "Raman", "gruneisen_parameter": 0.83, "slope_cm-1_per_GPa": 1.3, "kinetic_energy_and_motion": "O 82%, Nb 18%"}, {"frequency_cm-1": 367, "symmetry": "Bu", "allowed_in": "infrared", "gruneisen_parameter": 0.72, "slope_cm-1_per_GPa": 1.2, "kinetic_energy_and_motion": "O 85%"}, {"frequency_cm-1": 380, "symmetry": "Bg", "allowed_in": "Raman", "gruneisen_parameter": 1.54, "slope_cm-1_per_GPa": 2.6, "kinetic_energy_and_motion": "O 97%"}, {"frequency_cm-1": 387, "symmetry": "Bu", "allowed_in": "infrared", "gruneisen_parameter": 1.4, "slope_cm-1_per_GPa": 2.4, "kinetic_energy_and_motion": "O 79%, Nb 21%"}, {"frequency_cm-1": 389, "symmetry": "Bg", "allowed_in": "Raman", "gruneisen_parameter": 2.85, "slope_cm-1_per_GPa": 4.9, "kinetic_energy_and_motion": "O 95%; stretches Nb–O"}, {"frequency_cm-1": 392, "symmetry": "Au", "allowed_in": "infrared", "gruneisen_parameter": 2.48, "slope_cm-1_per_GPa": 4.3, "kinetic_energy_and_motion": "O 94%; stretches Nb–O"}, {"frequency_cm-1": 403, "symmetry": "Ag", "allowed_in": "Raman", "gruneisen_parameter": 0.66, "slope_cm-1_per_GPa": 1.2, "kinetic_energy_and_motion": "O 90%"}, {"frequency_cm-1": 410, "symmetry": "Ag", "allowed_in": "Raman", "gruneisen_parameter": 2.74, "slope_cm-1_per_GPa": 5.0, "kinetic_energy_and_motion": "O 88%; stretches Nb–O"}, {"frequency_cm-1": 411, "symmetry": "Au", "allowed_in": "infrared", "gruneisen_parameter": 0.84, "slope_cm-1_per_GPa": 1.5, "kinetic_energy_and_motion": "O 100%"}, {"frequency_cm-1": 434, "symmetry": "Bu", "allowed_in": "infrared", "gruneisen_parameter": 1.59, "slope_cm-1_per_GPa": 3.1, "kinetic_energy_and_motion": "O 87%; stretches Nb–O"}, {"frequency_cm-1": 435, "symmetry": "Ag", "allowed_in": "Raman", "gruneisen_parameter": 1.51, "slope_cm-1_per_GPa": 2.9, "kinetic_energy_and_motion": "O 75%, Nb 24%; stretches Nb–O"}, {"frequency_cm-1": 436, "symmetry": "Bg", "allowed_in": "Raman", "gruneisen_parameter": 1.95, "slope_cm-1_per_GPa": 3.8, "kinetic_energy_and_motion": "O 93%; stretches Nb–O"}, {"frequency_cm-1": 449, "symmetry": "Au", "allowed_in": "infrared", "gruneisen_parameter": 1.73, "slope_cm-1_per_GPa": 3.5, "kinetic_energy_and_motion": "O 94%; stretches Nb–O"}, {"frequency_cm-1": 452, "symmetry": "Bu", "allowed_in": "infrared", "gruneisen_parameter": 1.39, "slope_cm-1_per_GPa": 2.8, "kinetic_energy_and_motion": "O 94%; stretches Nb–O"}, {"frequency_cm-1": 454, "symmetry": "Bg", "allowed_in": "Raman", "gruneisen_parameter": 1.59, "slope_cm-1_per_GPa": 3.2, "kinetic_energy_and_motion": "O 93%; stretches Nb–O"}, {"frequency_cm-1": 457, "symmetry": "Au", "allowed_in": "infrared", "gruneisen_parameter": 2.19, "slope_cm-1_per_GPa": 4.5, "kinetic_energy_and_motion": "O 91%; stretches Nb–O"}, {"frequency_cm-1": 463, "symmetry": "Au", "allowed_in": "infrared", "gruneisen_parameter": 2.42, "slope_cm-1_per_GPa": 5.0, "kinetic_energy_and_motion": "O 95%; stretches Nb–O"}, {"frequency_cm-1": 467, "symmetry": "Bu", "allowed_in": "infrared", "gruneisen_parameter": 1.42, "slope_cm-1_per_GPa": 3.0, "kinetic_energy_and_motion": "O 88%; stretches Nb–O"}, {"frequency_cm-1": 480, "symmetry": "Ag", "allowed_in": "Raman", "gruneisen_parameter": 0.94, "slope_cm-1_per_GPa": 2.0, "kinetic_energy_and_motion": "O 91%"}, {"frequency_cm-1": 503, "symmetry": "Ag", "allowed_in": "Raman", "gruneisen_parameter": 1.51, "slope_cm-1_per_GPa": 3.4, "kinetic_energy_and_motion": "O 92%; stretches Nb–O"}, {"frequency_cm-1": 524, "symmetry": "Bu", "allowed_in": "infrared", "gruneisen_parameter": 1.49, "slope_cm-1_per_GPa": 3.5, "kinetic_energy_and_motion": "O 97%; stretches Nb–O"}, {"frequency_cm-1": 529, "symmetry": "Bg", "allowed_in": "Raman", "gruneisen_parameter": 1.18, "slope_cm-1_per_GPa": 2.8, "kinetic_energy_and_motion": "O 93%; stretches Nb–O"}, {"frequency_cm-1": 529, "symmetry": "Au", "allowed_in": "infrared", "gruneisen_parameter": 1.15, "slope_cm-1_per_GPa": 2.7, "kinetic_energy_and_motion": "O 98%; stretches Nb–O"}, {"frequency_cm-1": 532, "symmetry": "Ag", "allowed_in": "Raman", "gruneisen_parameter": 1.79, "slope_cm-1_per_GPa": 4.2, "kinetic_energy_and_motion": "O 93%; stretches Nb–O"}, {"frequency_cm-1": 559, "symmetry": "Ag", "allowed_in": "Raman", "gruneisen_parameter": 1.33, "slope_cm-1_per_GPa": 3.3, "kinetic_energy_and_motion": "O 94%; stretches Nb–O"}, {"frequency_cm-1": 563, "symmetry": "Bu", "allowed_in": "infrared", "gruneisen_parameter": 1.76, "slope_cm-1_per_GPa": 4.4, "kinetic_energy_and_motion": "O 98%; stretches Nb–O"}, {"frequency_cm-1": 585, "symmetry": "Bu", "allowed_in": "infrared", "gruneisen_parameter": 1.04, "slope_cm-1_per_GPa": 2.7, "kinetic_energy_and_motion": "O 93%; stretches Nb–O"}, {"frequency_cm-1": 588, "symmetry": "Ag", "allowed_in": "Raman", "gruneisen_parameter": 1.29, "slope_cm-1_per_GPa": 3.4, "kinetic_energy_and_motion": "O 99%; stretches Nb–O"}, {"frequency_cm-1": 603, "symmetry": "Ag", "allowed_in": "Raman", "gruneisen_parameter": 1.22, "slope_cm-1_per_GPa": 3.3, "kinetic_energy_and_motion": "O 98%; stretches Nb–O"}, {"frequency_cm-1": 611, "symmetry": "Bu", "allowed_in": "infrared", "gruneisen_parameter": 0.67, "slope_cm-1_per_GPa": 1.8, "kinetic_energy_and_motion": "O 95%; stretches Nb–O"}, {"frequency_cm-1": 638, "symmetry": "Bg", "allowed_in": "Raman", "gruneisen_parameter": 1.62, "slope_cm-1_per_GPa": 4.6, "kinetic_energy_and_motion": "O 99%; stretches Nb–O"}, {"frequency_cm-1": 651, "symmetry": "Bu", "allowed_in": "infrared", "gruneisen_parameter": 1.56, "slope_cm-1_per_GPa": 4.5, "kinetic_energy_and_motion": "O 95%; stretches Nb–O"}, {"frequency_cm-1": 654, "symmetry": "Ag", "allowed_in": "Raman", "gruneisen_parameter": 0.33, "slope_cm-1_per_GPa": 0.9, "kinetic_energy_and_motion": "O 92%; stretches Nb–O"}, {"frequency_cm-1": 662, "symmetry": "Bg", "allowed_in": "Raman", "gruneisen_parameter": 1.84, "slope_cm-1_per_GPa": 5.4, "kinetic_energy_and_motion": "O 100%; stretches Nb–O"}, {"frequency_cm-1": 663, "symmetry": "Au", "allowed_in": "infrared", "gruneisen_parameter": 1.84, "slope_cm-1_per_GPa": 5.4, "kinetic_energy_and_motion": "O 100%; stretches Nb–O"}, {"frequency_cm-1": 726, "symmetry": "Ag", "allowed_in": "Raman", "gruneisen_parameter": 1.22, "slope_cm-1_per_GPa": 3.9, "kinetic_energy_and_motion": "O 96%; stretches Nb–O"}, {"frequency_cm-1": 728, "symmetry": "Bu", "allowed_in": "infrared", "gruneisen_parameter": 0.94, "slope_cm-1_per_GPa": 3.0, "kinetic_energy_and_motion": "O 99%; stretches Nb–O"}, {"frequency_cm-1": 787, "symmetry": "Ag", "allowed_in": "Raman", "gruneisen_parameter": 1.19, "slope_cm-1_per_GPa": 4.2, "kinetic_energy_and_motion": "O 94%; stretches Nb–O"}, {"frequency_cm-1": 804, "symmetry": "Bu", "allowed_in": "infrared", "gruneisen_parameter": 1.37, "slope_cm-1_per_GPa": 4.9, "kinetic_energy_and_motion": "O 99%; stretches Nb–O"}, {"frequency_cm-1": 804, "symmetry": "Ag", "allowed_in": "Raman", "gruneisen_parameter": 0.96, "slope_cm-1_per_GPa": 3.4, "kinetic_energy_and_motion": "O 96%; stretches Nb–O"}, {"frequency_cm-1": 864, "symmetry": "Bu", "allowed_in": "infrared", "gruneisen_parameter": 1.44, "slope_cm-1_per_GPa": 5.5, "kinetic_energy_and_motion": "O 99%; stretches Nb–O"}, {"frequency_cm-1": 898, "symmetry": "Ag", "allowed_in": "Raman", "gruneisen_parameter": 1.15, "slope_cm-1_per_GPa": 4.6, "kinetic_energy_and_motion": "O 95%; stretches Nb–O"}, {"frequency_cm-1": 906, "symmetry": "Bu", "allowed_in": "infrared", "gruneisen_parameter": 1.0, "slope_cm-1_per_GPa": 4.0, "kinetic_energy_and_motion": "O 91%; stretches Nb–O"}], "bulk_modulus_GPa": 225, "percent_change_of_axes_for_1_percent_of_volume": {"a": 0.34, "b": 0.29, "c": 0.36}}, "structure": {"cell": {"a": 10.575, "b": 6.433, "c": 10.192, "beta": 100.25}, "sites": [["Cu", "4g", 0, 0.2497, 0], ["Nb", "4i", 0.0015, 0, 0.6857], ["Nb", "4i", 0.2445, 0, 0.9353], ["Nb", "4i", 0.3008, 0, 0.2725], ["Nb", "4i", 0.3797, 0, 0.666], ["O", "2c", 0, 0, 0.5], ["O", "4i", 0.0508, 0, 0.8899], ["O", "4i", 0.2028, 0, 0.7248], ["O", "4i", 0.3368, 0, 0.4898], ["O", "4i", 0.4119, 0, 0.8909], ["O", "8j", 0.046, 0.3144, 0.688], ["O", "8j", 0.1579, 0.1838, 0.3129], ["O", "8j", 0.2297, 0.3197, 0.8927]], "relaxed_in": "r²SCAN", "starting_structure": "a measured one from the Crystallography Open Database"}, "ground_state": {"method": "r²SCAN", "program": "dft", "energy_above_hull_meV_per_atom": 12, "magnetic_order": "none"}, "notes_on_the_results": {"notes": ["A separate calculation of its harmonic spectrum, by frozen waves, found no imaginary mode at its own wavevectors."]}, "run_times": {"this_property": ["r²SCAN relaxation in a fixed cell, 9 runs (31 atoms, 108 k-points): from 27 s (4 steps) to 82 s (5 steps) on 16 vCPUs, summing to 7.0 min.", "r²SCAN DFPT Γ-point phonons with their ground state, 4 runs (31 atoms): from 1.7 min (64 k-points) to 14 min (256 k-points) on 16 vCPUs (AMD EPYC), summing to 34 min.", "Together these used 11 vCPU-hours."]}}